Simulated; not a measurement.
{"formula": "Ba2ZnSe3", "space_group": "Pnma", "property": "band gap", "method": {"name": "HSE06, without phonons or spin–orbit coupling, but for the values that name the coupling", "program": "dft", "known_error": "In our tests on 150 semiconductors to which it gave 1 to 4 eV, HSE06 missed the measured gap by 0.3 eV on average, and was up to about 1 eV too narrow in ionic ones."}, "notes": ["The change that spin–orbit coupling makes to the gap is from HSE06 made self-consistent with it.", "In our tests on 16 gaps under 4 eV, HSE06 with the coupling was 0.2 eV narrower than measured on average, and it can be 1 eV narrower in an ionic crystal."], "structure": {"cell": {"a": 9.105, "b": 4.402, "c": 17.648}, "sites": [["Ba", "4c", 0.0816, 0.25, 0.2121], ["Ba", "4c", 0.2505, 0.25, 0.9562], ["Zn", "4c", 0.1372, 0.25, 0.6355], ["Se", "4c", 0.1823, 0.25, 0.7731], ["Se", "4c", 0.375, 0.25, 0.5708], ["Se", "4c", 0.4934, 0.25, 0.1017]], "relaxed_in": "r²SCAN+rVV10", "starting_structure": "a calculated one from the Materials Project"}, "values": {"band_gap_eV": 2.62, "gap_type": "direct", "valence_top_at": "Γ", "conduction_bottom_at": "Γ", "least_direct_gap_eV": 2.62, "band_gap_with_spin_orbit_eV": 2.48, "least_direct_gap_with_spin_orbit_eV": 2.48}, "ground_state": {"method": "r²SCAN+rVV10", "program": "dft", "energy_above_hull_meV_per_atom": 0, "band_gap_eV": 2.12, "magnetic_order": "none"}, "run_times": {"this_property": ["HSE06 single point with band energies (24 atoms, 18 k-points, bands at 4 k-points): 42 s on 32 vCPUs (AMD EPYC).", "HSE06 single point with band energies (24 atoms, 6 k-points, bands at 5 k-points): 54 s on 16 vCPUs (AMD EPYC).", "r²SCAN+SOC single point with band energies (24 atoms, 12 k-points, with a search for the band edges over many further k-points): 39 s on 16 vCPUs (AMD EPYC).", "HSE06+SOC single point (24 atoms, 6 k-points): 72 s on 32 vCPUs (AMD EPYC).", "r²SCAN single point (24 atoms, 12 k-points): 16 s on 4 vCPUs (AMD EPYC).", "r²SCAN single point (24 atoms, 72 k-points): 14 s on 16 vCPUs (AMD EPYC).", "r²SCAN single point with band energies (24 atoms, 12 k-points, bands at 32 k-points): 12 s on 16 vCPUs (AMD EPYC).", "r²SCAN single point with band energies (24 atoms, 12 k-points, bands at 4 k-points): 12 s on 4 vCPUs (AMD EPYC).", "Together these used 94 vCPU-minutes."]}}